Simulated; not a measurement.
{"formula": "Y2Sc5Zr", "space_group": "Pbam", "property": "Bader charges", "method": {"name": "r²SCAN, with Bader's analysis of the density", "program": "our DFT code", "known_error": "In our tests on over 100 crystals, our DFT code's and VASP's mean charges of an element differed by 0.01 e in the median, and by about 0.3 e at most, in perchlorates, where our DFT code's match a calculation with all the electrons."}, "notes": ["Sites are numbered by element in the order of the structure's list, and are given only where an element's atoms differ by 0.05 e or more.", "A Bader charge is not an oxidation state: in a salt it's usually smaller, and in an alloy it also counts how the atoms share the space.", "Our own script averages the atoms' charges, and gives any maximum of the density on a bond between two like atoms of a non-metal or metalloid to those atoms.", "Electrons between the atoms, as in an electride, count as an atom's unless the density has a maximum there."], "caution": "The crystal's structure or ground state is in some doubt; see the notes after the results.", "structure": {"cell": {"a": 6.701, "b": 13.369, "c": 4.763}, "sites": [["Y", "4g", 0.2471, 0.3782, 0], ["Sc", "2b", 0, 0, 0.5], ["Sc", "4g", 0.2416, 0.6224, 0], ["Sc", "4h", 0.0019, 0.255, 0.5], ["Zr", "2d", 0, 0.5, 0.5]], "relaxed_in": "r²SCAN", "starting_structure": "a calculated one from the Alexandria database"}, "values": {"mean_charges_e": {"Y": 0.68, "Sc": 0.25, "Zr": -2.6}, "charges_of_unlike_sites_e": {"Sc1": 0.25, "Sc2": 0.4, "Sc3": 0.1}, "mean_basin_volumes_Å3": {"Y": 23.5, "Sc": 23.7, "Zr": 47.7}}, "ground_state": {"method": "r²SCAN", "program": "our DFT code", "energy_above_hull_meV_per_atom": 111, "magnetic_order": "antiferromagnetic", "kind_of_order_is_decided_in_this_method": false}, "notes_on_the_results": {"notes": ["The remaining notes are on the crystal's structure and ground state.", "The magnetic order is undecided, since the lowest states are too close to rank with confidence. DFT often gives a metal weak moments that the real one lacks, so this one's may not be real."]}, "run_times": {"this_property": ["Our DFT code, r²SCAN single point with Bader charges (16 atoms, 216 k-points, spin-polarised): 4.1 min on 16 vCPUs (Intel Xeon)."]}}